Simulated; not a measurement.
{"formula": "Na3Mn2PuSe6", "space_group": "C2/m", "property": "magnetic ground state among collinear orders", "method": {"name": "r²SCAN", "program": "dft", "known_error": "On compounds of Ce, Yb and the actinides in our tests, it told rightly whether a magnet has a net moment or is an antiferromagnet in 29 of 41, and gave moments to 30 of 43 that have no magnetic order."}, "notes": ["The moments are spins alone, and a site's is that within a sphere whose radius is about 0.4 of its atom's shortest bond.", "A label such as Se1 counts that element's sites, in the structure's order.", "The values with spin–orbit coupling rest on a further run, with no atom moved and the spins started along c. All the others leave it out. A small change in an actinide's spin doesn't show that the coupling matters little.", "The polarisation is averaged over about 0.1 eV.", "A partly filled 5f shell has several states in r²SCAN, and a calculation can end in one that is up to 0.1 eV per atom above the lowest, with another gap and another ranking of the magnetic orders.", "The moments on plutonium are the spins alone, without the orbital moment, which opposes the spin and is usually as large or larger. The real moments on plutonium, and their order, may be quite different, or they may vanish. With five 5f electrons plutonium's real moment is about 1 μB at most, and with six it is zero, so a larger spin here doesn't mean a larger real moment.", "Without a U, r²SCAN can turn an insulating sulfide or selenide with moments into a metal, as r²SCAN did GaV₄S₈ in our tests, though most such metals had no gap in HSE06 either.", "r²SCAN can give a metal moments that are too large, or that the real one lacks, and can choose the wrong order."], "caution": "Some of these results are doubtful; see the notes after them.", "values": {"magnetic_order": "ferromagnetic", "kind_of_order_is_decided_in_this_method": true, "net_moment_μB_per_formula_unit": 13.0, "magnetisation_T": 0.54, "site_moments_μB": {"Mn": 4.18, "Pu": 4.4, "Se1": -0.08, "Se2": -0.09}, "spin_polarisation_at_fermi_level_percent": 100, "whole_band_gap_of_the_insulating_spin_eV": 2.34, "with_spin_orbit": {"sizes_of_spin_moments_μB": {"Mn": 4.19, "Pu": 4.17}, "net_spin_moment_μB_per_formula_unit": 12.88}, "without_it_on_the_same_k_points": {"sizes_of_spin_moments_μB": {"Mn": 4.18, "Pu": 4.4}, "net_spin_moment_μB_per_formula_unit": 13.0}, "list_of_orders": [{"order": "parallel spins", "energy_meV_per_magnetic_atom": 0}, {"order": "spins opposed in none of the Mn–Pu pairs at 3.91 Å, none of the Mn–Mn pairs at 3.93 Å and all at 7.29 Å", "energy_meV_per_magnetic_atom": 4.3}, {"order": "spins opposed in none of the Mn–Pu pairs at 3.91 Å, all of the Mn–Mn pairs at 3.93 Å and all at 7.29 Å", "energy_meV_per_magnetic_atom": 36}, {"order": "spins opposed in all of the Mn–Pu pairs at 3.91 Å, all of the Mn–Mn pairs at 3.93 Å and all at 7.29 Å", "energy_meV_per_magnetic_atom": 50}, {"order": "Mn opposed to Pu (spins opposed in all of the Mn–Pu pairs at 3.91 Å, none of the Mn–Mn pairs at 3.93 Å and none at 7.29 Å)", "energy_meV_per_magnetic_atom": 56}]}, "structure": {"cell": {"a": 6.734, "b": 11.974, "c": 7.287, "beta": 107.98}, "sites": [["Na", "2a", 0, 0, 0], ["Na", "4g", 0, 0.3364, 0], ["Mn", "4h", 0, 0.1654, 0.5], ["Pu", "2d", 0, 0.5, 0.5], ["Se", "4i", 0.2271, 0, 0.7224], ["Se", "8j", 0.2526, 0.3251, 0.716]], "relaxed_in": "r²SCAN", "starting_structure": "a calculated one from the Alexandria database"}, "ground_state": {"method": "r²SCAN", "program": "dft", "energy_above_hull_meV_per_atom": 13}, "notes_on_the_results": {"notes": ["By their coarse meshes of k-points, the list's energies can be several meV off.", "This is the lowest state found from 17 collinear starts. The list's distances and energies, per Mn or Pu atom, are from rougher runs with fewer k-points, on the structure relaxed from parallel spins. With the full k-points, and relaxed only where that promised a gain, the best other state lies 4.5 meV per Mn or Pu atom higher. The list leaves out further states, from +39 up.", "It is a half-metal, with its gap in the minority spin. r²SCAN puts the filled 5f levels of plutonium too high and the empty ones too low, which can close a gap, and then makes its magnetic order and spin polarisation unreliable."]}}